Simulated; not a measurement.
{"formula": "TiFe", "space_group": "Pm-3m", "property": "sound speeds, the Debye temperature, and rough estimates of the thermal conductivity", "method": {"name": "Christoffel's equation for sound, starting from the crystal as relaxed in revPBE+D3", "program": "dft", "run_in": "revPBE+D3", "by_quantity": ["Debye temperature, longitudinal speed of sound, transverse speed of sound: revPBE+D3, from the elastic constants"], "in_general": "The elastic constants, from strained cells in the ground state's own method, give the speeds and the Debye temperature. Cahill's model gives the conductivity of a glass, and Slack's formula a rough one for the crystal, with no scattering calculated and the anharmonicity guessed from Poisson's ratio. In our test on 51 measured crystals, with r²SCAN's elastic constants, Slack's was typically off by a factor of 2.6, either way. The ground state's own program gives the stresses. Our own scripts fit the elastic constants to them, and apply the published formulas."}, "values": {"longitudinal_sound_speed_of_a_polycrystal_in_km/s": 7.21, "shear_sound_speed_of_a_polycrystal_in_km/s": 4.03, "Debye_mean_of_the_sound_speeds_in_km/s": 4.46, "highest_sound_speed_in_any_direction_in_km/s": 7.79, "lowest_sound_speed_in_any_direction_in_km/s": 3.6, "acoustic_impedance_of_a_polycrystal_in_MRayl": 50.7, "Debye_temperature_from_the_elastic_constants_in_K": 576, "least_lattice_thermal_conductivity_at_300_K_by_Cahill's_model_in_W/(m_K)": 1.28, "lattice_thermal_conductivity_at_300_K_by_Slack's_formula_in_W/(m_K)": null}, "structure": {"cell": {"a": 2.905}, "sites": [["Ti", "1a", 0, 0, 0], ["Fe", "1b", 0.5, 0.5, 0.5]], "relaxed_in": "revPBE+D3", "starting_structure": "a measured one from the Crystallography Open Database"}, "notes_on_the_results": {"notes": ["Sound, from the elastic constants by the DFT code's revPBE+D3: in a polycrystal 7.21 km/s lengthwise and 4.03 in shear, from a bulk modulus of 213 GPa, a shear modulus of 114 GPa and a density of 7.03 g/cm³. Its acoustic impedance is 50.7 MRayl.", "The three waves' speeds in km/s are 7.79, 3.60 and 3.60 along a. Over all directions they range from 3.60 to 7.79.", "Debye temperature: 576 K, from a mean speed of 4.46 km/s, which is over the single crystal's directions and weights the slowest waves most.", "Cahill's model gives 1.28 W/(m K) at 300 K for the conductivity that its lattice would have as a glass, which is roughly the least that it could have.", "In revPBE+D3 it is a metal, whose electrons carry and scatter heat, so Slack's estimate is left out."]}, "run_times": {"this_calculation": ["revPBE+D3 relaxation in a fixed cell for the elastic constants, 2 runs (2 atoms, 28×28×28 k-mesh, 1 step): 7 s each on 16 vCPUs (AMD EPYC)."]}}